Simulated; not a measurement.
{"formula": "Sc5Sb", "space_group": "P-62m", "property": "orbital make-up of the electronic states", "method": {"name": "r²SCAN, with Löwdin's projections of the states", "program": "our DFT code", "known_error": "In our tests on 61 crystals, our DFT code and VASP agreed within 0.05 eV on a centre and 1 point on a share nine times in ten, but another choice of orbitals often changes a share by 10 to 60% of itself, and typically moves a centre by 0.1 eV, or by 0.3 for an early metal's d and 0.7 for a metal's p."}, "notes": ["Our DFT code projects the states on free atoms' orbitals, made orthogonal by Löwdin's method, and our own script averages over energy, so counts and shares are approximate.", "A shell's centre is the mean energy of the middle 80% of its filled states, over all its element's atoms, and its marks are the means around their 10% and 90% points. Its count includes its share of the bonds, so a formally empty shell has one too.", "Energies are from the Fermi level, and states are counted down to −17 eV. A shell may have gaps between its marks, so its centre is a mean and needn't be a level. Weight in a distant band can pull a mark far out, and the centre too.", "Densities of states are of both spins, and are converged to about 5%, except beside narrow peaks and in dips. Those at the Fermi level are averaged over about 0.1 eV, so beside a steep edge they take in its tail.", "The rest of the states lies in shells that aren't named, such as most elements' outer s, or in no orbital, as between the atoms. Most metals' empty p shells aren't projected on, so their neighbours' counts and shares take in part of that weight.", "The d shell of Sc is wide enough to take in part of the neighbours' states, so its weight in the filled states and at the Fermi level can be too high.", "These states are calculated without spin–orbit coupling, which would split Sb 5p."], "caution": "The crystal's structure or ground state is in some doubt; see the notes after the results.", "structure": {"cell": {"a": 5.599, "c": 5.16}, "sites": [["Sc", "2c", "1/3", "2/3", 0], ["Sc", "3g", 0.3147, 0, 0.5], ["Sb", "1a", 0, 0, 0]], "relaxed_in": "r²SCAN", "starting_structure": "a calculated one from the Alexandria database"}, "values": {"filled_shells": {"Sc 3d": {"electrons_per_atom": 1.9, "centre_eV": -0.93, "lower_mark_eV": -3.2, "upper_mark_eV": -0.2}, "Sb 5s": {"electrons_per_atom": 1.6, "centre_eV": -10.03, "lower_mark_eV": -10.2, "upper_mark_eV": -7.9}, "Sb 5p": {"electrons_per_atom": 3.9, "centre_eV": -3.52, "lower_mark_eV": -4.6, "upper_mark_eV": -1.5}}, "states_at_the_fermi_level_per_eV_per_atom": 0.77, "mean_states_per_eV_per_atom_in_ranges_from_the_fermi_level": {"−1.5 to 0 eV": 1.05, "−0.3 to 0 eV": 1.13, "0 to 0.3 eV": 0.66, "0 to 1.5 eV": 1.19}, "shares_at_the_fermi_level_percent": {"Sc 3d": 83, "Sb 5p": 3, "the rest": 13}, "states_at_the_fermi_level_per_eV_per_atom_of_its_element": {"Sc 3d": 0.77, "Sb 5s": 0.013, "Sb 5p": 0.14}}, "ground_state": {"method": "r²SCAN", "program": "our DFT code", "energy_above_hull_meV_per_atom": 119, "magnetic_order": "ferrimagnetic", "kind_of_order_is_decided_in_this_method": false}, "notes_on_the_results": {"notes": ["Within 1.5 eV of the Fermi level the density of states, per eV and atom and averaged over about 0.1 eV, is highest (2.04) at +1.45 eV. Within 1.5 eV of the Fermi level it is lowest (0.55) at −1.20 eV.", "The remaining notes are on the crystal's structure and ground state.", "The magnetic order is undecided, since the lowest states are too close to rank with confidence. DFT often gives a metal weak moments that the real one lacks, so this one's may not be real.", "In its magnetic order, a distortion shifts atoms by up to 0.02 Å, which is averaged out in the structure that is given."]}, "run_times": {"this_property": ["Our DFT code, r²SCAN single point with density of states (24 atoms, 192 k-points, 784-point k-mesh for the density of states, spin-polarised): 7.1 min on 16 vCPUs (Intel Xeon)."]}}